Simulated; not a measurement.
{"formula": "CaCuP2O7", "space_group": "P-1", "property": "magnetic ordering temperature, exchange couplings and magnons", "method": {"name": "r²SCAN+U (U = 3 eV on Cu) fit to collinear orders' energies, with a classical Monte Carlo", "program": "The DFT code and UppASD 6.0.2", "known_error": "Our tests had too few crystals with such spins to give its error."}, "notes": ["The couplings are from the energies of collinear orders, with the relaxed crystal held. 16 runs were made, in cells of up to 44 atoms. The k-meshes have 18 to 36 points.", "The magnons are from linear spin-wave theory without anisotropy.", "Without a U, this fit gave KCuF₃ five times its measured temperature, so with spins on Cu its temperatures may be far too high.", "The Curie–Weiss temperature is much rougher than an ordering temperature, and can have the wrong sign where couplings compete.", "A coupling's neighbours are the number of such pairs that an atom of its first site has, on average.", "With the same couplings, quantum spins S would have mean-field and Curie–Weiss temperatures (S + 1)/S times as large as these classical ones.", "With a U the couplings and magnons may still be too strong. Classical spins order too low, which can hide that in the temperature.", "The remaining notes are on the crystal's structure and ground state.", "In our tests on ten oxides and oxychlorides of divalent Cu, the gap in r²SCAN with a U missed measured ones by 0.4 eV on average, and was from 1.0 too narrow to 0.4 too wide.", "r²SCAN+U can choose the wrong magnetic order, or give one to a crystal that really has none."], "caution": "Some of these results are doubtful; see the notes after them.", "structure": {"cell": {"a": 6.216, "b": 6.388, "c": 7.031, "alpha": 68.06, "beta": 85.99, "gamma": 82.38}, "sites": [["Ca", "2i", 0.1521, 0.2264, 0.357], ["Cu", "2i", 0.3404, 0.3962, 0.7453], ["P", "2i", 0.1575, 0.7357, 0.2372], ["P", "2i", 0.3692, 0.8631, 0.8271], ["O", "2i", 0.0238, 0.4025, 0.769], ["O", "2i", 0.0891, 0.8882, 0.3539], ["O", "2i", 0.216, 0.8946, 0.0114], ["O", "2i", 0.2602, 0.7148, 0.7458], ["O", "2i", 0.3665, 0.1088, 0.6722], ["O", "2i", 0.3537, 0.559, 0.3231], ["O", "2i", 0.4073, 0.2396, 0.0899]], "relaxed_in": "r²SCAN+U (U = 3 eV on Cu)", "starting_structure": "a calculated one from the Alexandria database"}, "values": {"neel_temperature_K": 12, "mean_field_temperature_K": 24, "curie_weiss_temperature_K": -23, "model_keeps_the_order": true, "magnon_bandwidth_meV": 12, "fastest_magnon_speed_km_per_s": 9.4, "slowest_magnon_speed_km_per_s": 0.77, "mean_spins_with_what_they_induce_μB": {"Cu": 1.0}, "chief_couplings": [{"pair": "Cu–Cu", "distance_Å": 3.73, "neighbours": 1, "spins": "parallel", "J_meV": 0.05}, {"pair": "Cu–Cu", "distance_Å": 5.21, "neighbours": 1, "spins": "parallel", "J_meV": 0.05}, {"pair": "Cu–Cu", "distance_Å": 6.22, "neighbours": 2, "spins": "opposed", "J_meV": -2.06}, {"pair": "Cu–Cu", "distance_Å": 6.39, "neighbours": 2, "spins": "opposed", "J_meV": -0.93}]}, "ground_state": {"method": "r²SCAN+U", "program": "dft", "energy_above_hull_meV_per_atom": 24, "magnetic_order": "antiferromagnetic"}, "notes_on_the_results": {"notes": ["They are fitted to E = −Σ J e·e over pairs of unit vectors, so a positive J favours parallel spins. There are 7 couplings, out to 6.4 Å, which take in those of longer bonds. Of the couplings, 3 are too small to tell from none, and taken as none. The fit misses the energies by 0.02 meV per spin, where those energies span 6.1 meV per spin.", "All of one atom's couplings add up to: Cu +6.08 meV. In such a sum each counts as positive where it favours this order. In the model, parallel spins lie 6.0 meV per spin above this order, with the structure held.", "In the model this order is stable against every small turn, so no spiral, canting or other order lies lower.", "In one direction its order has next to no stiffness, since its layers or chains are hardly coupled or since couplings cancel, and a lone layer or chain of such spins never quite orders. So the Monte Carlo's figure is only an estimate: the temperature at which the order spreads across the finite sample that was simulated, or across one of its layers. Whether and where the real crystal orders would depend on its anisotropy and on quantum fluctuations, which are left out.", "The remaining notes are on the crystal's structure and ground state.", "The crystal lies 24 meV per atom above another structure of this formula, a measured one (COD 1001428) in space group P2_1/c."]}, "run_times": {"this_property": ["r²SCAN+U single point, 16 runs (spin-polarised): from 9 s (44 atoms, 18 k-points) to 22 s (44 atoms, 24 k-points) on 16 vCPUs (AMD EPYC), summing to 4.4 min.", "UppASD, classical Heisenberg Monte Carlo temperature scan with the model's ground state and spin waves (4 spins and 12 couplings per cell, supercells of some thousands of spins): 41 s on 16 vCPUs (AMD EPYC).", "Together these used 82 vCPU-minutes."]}}